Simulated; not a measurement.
{"formula": "CH8N3O3P", "space_group": "P2_1", "property": "spin–orbit splittings at the band edges", "method": {"name": "r²SCAN with spin–orbit coupling", "program": "dft", "known_error": "In our tests on 11 semiconductors with no atom heavier than tellurium, r²SCAN's split-off energies were typically 5% under the measured ones (in Carrier and Wei, arXiv:cond-mat/0403409), while its gaps are usually too narrow, and its spin splittings have had only one test against measurement (Sakano et al., arXiv:1205.3005)."}, "notes": ["The bands, and so the gap, were made self-consistent with spin–orbit coupling, with no atom moved.", "Coordinates of k are in the reciprocal axes of the conventional cell.", "The remaining notes are on the crystal's structure and ground state.", "In a crystal of molecules, the gap in r²SCAN+rVV10 was typically 35 to 45% narrower than by G₀W₀ in our tests."], "structure": {"cell": {"a": 4.262, "b": 7.373, "c": 9.167, "beta": 99.09}, "sites": [["C", "2a", 0.1871, 0, 0.3226], ["H", "2a", 0.0472, 0.6389, 0.8554], ["H", "2a", 0.0815, 0.7031, 0.6096], ["H", "2a", 0.1229, 0.0586, 0.5299], ["H", "2a", 0.1858, 0.9571, 0.102], ["H", "2a", 0.2211, 0.4533, 0.1419], ["H", "2a", 0.4538, 0.846, 0.4769], ["H", "2a", 0.4465, 0.2123, 0.9382], ["H", "2a", 0.49, 0.7924, 0.294], ["P", "2a", 0.4462, 0.9435, 0.8298], ["O", "2a", 0.3345, 0.8889, 0.6726], ["O", "2a", 0.3378, 0.8233, 0.947], ["O", "2a", 0.3319, 0.1459, 0.8478], ["N", "2a", 0.0773, 0.1016, 0.4233], ["N", "2a", 0.1081, 0.0371, 0.1794], ["N", "2a", 0.3777, 0.8602, 0.367]], "relaxed_in": "r²SCAN+rVV10", "starting_structure": "a measured one from the Crystallography Open Database"}, "values": {"r²SCAN_gap_without_the_coupling_eV": 6.23, "r²SCAN_gap_with_the_coupling_eV": 6.23, "valence_top_at": "zone-boundary point k = (0.5, 0, −0.5)", "conduction_bottom_at": "zone-boundary point k = (0, 0, 0.5)", "valence_spin_splitting_meV": 0, "valence_spin_splitting_coefficient_α_eV_Å": "under 0.05", "conduction_spin_splitting_meV": 0, "conduction_spin_splitting_coefficient_α_eV_Å": "under 0.05"}, "ground_state": {"method": "r²SCAN+rVV10", "program": "dft", "energy_above_hull_meV_per_atom": 74, "magnetic_order": "none"}, "notes_on_the_results": {"notes": ["Without the coupling, neither edge is a threefold level that lies clear of the other bands, so no split-off energy is given.", "Spins at the valence edge: the band's two branches lie within 1 meV of each other. Near the zone-boundary point k = (0.5, 0, −0.5) they have no splitting that is linear in k, or one with a coefficient under 0.05 eV Å.", "Spins at the conduction edge: the band's two branches lie within 1 meV of each other. Near the zone-boundary point k = (0, 0, 0.5) they have no splitting that is linear in k, or one with a coefficient under 0.05 eV Å.", "The remaining notes are on the crystal's structure and ground state.", "Its volume ends 7% smaller than in the measured structure from which it began. The calculation leaves out thermal and zero-point expansion."]}, "run_times": {"this_property": ["r²SCAN single point (32 atoms, 45 k-points): 13 s on 4 vCPUs (AMD EPYC).", "r²SCAN single point (32 atoms, 144 k-points): 8 s on 16 vCPUs (AMD EPYC).", "r²SCAN single point with band energies, 3 runs (32 atoms, 45 k-points): from 7 s (bands at 25 k-points) to 21 s (bands at 86 k-points) on 16 vCPUs (AMD EPYC), summing to 39 s.", "r²SCAN+SOC single point with band energies (32 atoms, 45 k-points, with a search for the band edges): 3.6 min on 16 vCPUs (AMD EPYC).", "Together these used 70 vCPU-minutes."]}}